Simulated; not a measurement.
{"formula": "NaBH4", "space_group": "P4_2/nmc", "property": "orbital make-up of the electronic states", "method": {"name": "r²SCAN, with Löwdin's projections of the states", "program": "our DFT code", "known_error": "In our tests on 61 crystals, our DFT code and VASP agreed within 0.05 eV on a centre and 1 point on a share nine times in ten, but another choice of orbitals often changes a share by 10 to 60% of itself, and typically moves a centre by 0.1 eV, or by 0.3 for an early metal's d and 0.7 for a metal's p."}, "notes": ["Our DFT code projects the states on free atoms' orbitals, made orthogonal by Löwdin's method, and our own script averages over energy, so counts and shares are approximate.", "A shell's centre is the mean energy of the middle 80% of its filled states, over all its element's atoms, and its marks are the means around their 10% and 90% points. Its count includes its share of the bonds, so a formally empty shell has one too.", "Energies are from the valence-band top, and states are counted down to −12 eV, or −17 for B 2p. A shell may have gaps between its marks, so its centre is a mean and needn't be a level. Weight in a distant band can pull a mark far out, and the centre too.", "The shares of the highest filled and the lowest empty state are means over any states that are degenerate with them. Those within 0.3 eV can differ, since a flatter band nearby can outweigh that state.", "The remaining notes are on the crystal's structure and ground state.", "The gap in r²SCAN is typically 20 to 30% too narrow, by our tests."], "caution": "Some of these results are doubtful; see the notes after them.", "values": {"filled_shells": {"B 2p": {"electrons_per_atom": 2.9, "centre_eV": -1.14, "lower_mark_eV": -2.1, "upper_mark_eV": -0.3}, "H 1s": {"electrons_per_atom": 1.0, "centre_eV": -2.38, "lower_mark_eV": -6.6, "upper_mark_eV": -0.4}}, "shares_within_0.3_eV_of_the_valence_band_top_percent": {"B 2p": 52, "H 1s": 48}, "shares_within_0.3_eV_of_the_conduction_band_bottom_percent": {"B 2p": 32, "H 1s": 28, "the rest": 40}, "shares_of_the_highest_filled_state_percent": {"B 2p": 52, "H 1s": 48}, "shares_of_the_lowest_empty_state_percent": {"B 2p": 28, "H 1s": 27, "the rest": 45}}, "structure": {"origin_choice": 2, "cell": {"a": 4.294, "c": 5.802}, "sites": [["Na", "2a", 0.75, 0.25, 0.75], ["B", "2b", 0.75, 0.25, 0.25], ["H", "8g", 0.25, 0.5175, 0.6295]], "relaxed_in": "r²SCAN", "starting_structure": "a calculated one from the Materials Project"}, "ground_state": {"method": "r²SCAN", "program": "our DFT code", "energy_above_hull_meV_per_atom": 0, "magnetic_order": "none"}, "notes_on_the_results": {"notes": ["The rest of the states lies in shells that aren't named, such as most elements' outer s, or in no orbital, as between the atoms. At the conduction-band bottom it is so large that the named shells are a poor description. Most metals' empty p shells aren't projected on, so their neighbours' counts and shares take in part of that weight."]}, "run_times": {"this_property": ["Our DFT code, r²SCAN single point with density of states (12 atoms, 180 k-points, 1,690-point k-mesh for the density of states): 5 s on 16 vCPUs (AMD EPYC)."]}}